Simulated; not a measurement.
{"formula": "ZrTi2B6", "space_group": "P6/mmm", "property": "electric field gradients and quadrupole couplings", "method": {"name": "r²SCAN", "program": "dft", "known_error": "In our tests on 74 crystals, 83 quadrupole couplings of various elements lay typically 10% from the measured ones, and within 25% four times in five, though small ones can be far off."}, "notes": ["The gradients are for atoms at rest. Vzz is the tensor's principal value of largest size. A coupling is the size of eQVzz/h, for the isotope's tabulated quadrupole moment Q (Stone, IAEA, INDC(NDS)-0833, 2021)."], "caution": "Some of these results are doubtful; see the notes after them.", "structure": {"cell": {"a": 5.328, "c": 3.353}, "sites": [["Zr", "1a", 0, 0, 0], ["Ti", "2c", "1/3", "2/3", 0], ["B", "6k", 0.3381, 0, 0.5]], "relaxed_in": "r²SCAN", "starting_structure": "a calculated one from the Alexandria database"}, "values": {"sites": {"Zr": {"Vzz_1e21_V_per_m2": 3.2, "asymmetry": 0.0, "isotope": "91Zr", "quadrupole_coupling_size_MHz": 13.6, "highest_NQR_line_MHz": 4.09}, "Ti": {"Vzz_1e21_V_per_m2": 2.49, "asymmetry": 0.0, "isotope": "49Ti", "quadrupole_coupling_size_MHz": 14.9, "highest_NQR_line_MHz": 3.19}, "B": {"Vzz_1e21_V_per_m2": -0.37, "asymmetry": 0.43, "Vzz_axis": "at right angles to c (towards a neighbouring B)", "isotope": "11B", "quadrupole_coupling_size_MHz": 0.367, "highest_NQR_line_MHz": 0.189}}}, "ground_state": {"method": "r²SCAN", "program": "dft", "energy_above_hull_meV_per_atom": 39, "magnetic_order": "none"}, "notes_on_the_results": {"notes": ["By Löwdin's projections, B's p orbital along the axis of Vzz holds 0.88 electrons, and the two across it 0.89 each on average. These counts move charge from anions to cations, so they compare only between sites with like neighbours, and to about 0.03 electron. In our tests an imbalance of under 0.2 electron followed the gradient poorly.", "At Zr and Ti, a coarser mesh of k-points may change the gradient by up to a quarter, or by 0.04 × 10²¹ V/m² where it is small."]}, "run_times": {"this_property": ["r²SCAN single point with electric field gradients (9 atoms, 6,144 k-points): 7 s on 16 vCPUs (AMD EPYC).", "r²SCAN single point with electric field gradients (9 atoms, 2,736 k-points): 11 s on 4 vCPUs (AMD EPYC).", "r²SCAN single point (9 atoms, 1,500 k-points): 8 s on 4 vCPUs (AMD EPYC).", "Together these used 3.1 vCPU-minutes."]}}